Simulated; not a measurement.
{"formula": "SrRuO3", "space_group": "I4/mcm", "property": "surface energy and work function", "of": {"face": "(0 0 1)", "terminations": ["RuO2, with SrO at 1.99 Å beneath it as cut", "SrO, with RuO2 at 1.99 Å beneath it as cut"]}, "method": {"name": "r²SCAN on a slab", "program": "dft", "known_error": "In our r²SCAN tests on four faces of Fe and Ni, work functions were 0.25 to 1.0 eV too low, and Fe's mean surface energy matched measurement; other magnets' are untested."}, "notes": ["The slab was started in the crystal's magnetic order, and no other was tried at the face.", "The surface stress is rough: in our test on one face of a metal, it went from 0.8 to 1.9 N/m with the mesh and the thickness.", "The moments are sizes, for each element's outermost atoms, however deep those lie. Each is within a sphere whose radius is about 0.4 of its atom's shortest bond, so a change in that bond at the face changes the value by that alone.", "The cut breaks 26.3 Sr–O (2.56 to 3.04 Å) and 6.6 Ru–O (1.99 Å) bonds per nm², for the two new faces together.", "The slab's two sides differ, so its energy and stress are their means, and any pair of numbers is in the order of the terminations.", "The slab is bare and stoichiometric. A learned potential (PET-OMat) chose its cut and starting positions, from which r²SCAN relaxed it, with its middle held. A reconstruction may have been missed, and no other thickness was tried.", "The remaining notes are on the crystal's structure and ground state.", "A real form can lie above another if it is made at high pressure or temperature. DFT can also misrank two forms, as r²SCAN puts rutile above anatase, and hcp Co above bcc.", "Without a U, r²SCAN can turn an insulating oxide or halide with moments into a metal.", "r²SCAN can give a metal moments that are too large, or that the real one lacks, and can choose the wrong order."], "caution": "The crystal's structure or ground state is in some doubt; see the notes after the results.", "values": {"mean_surface_energy_J_per_m2": 1.24, "work_function_eV": [5.14, 2.11], "mean_tensile_surface_stress_averaged_over_directions_N_per_m": 2.1, "outer_atoms_move_out_from_slab_middle_A": [{"O": 0.03, "Ru": 0.11}, {"Sr": -0.13, "O": 0.06}], "moment_within_spheres_of_topmost_atoms_μB": [{"Ru": 1.84}, {"Ru": 1.13}], "their_moment_within_spheres_in_the_crystal_μB": [{"Ru": 1.12}, {"Ru": 1.12}]}, "measured": ["Measured on SrRuO3 (perovskite, Pnma): work function 5.2 eV.", "Measured on SrRuO3 (Pnma): work function 5.3 eV.", "Measured on SrRuO3 (Pnma): work function 5.3 eV (approximate value).", "Measured on SrRuO3 (Pnma): work function 4.95 eV."], "structure": {"cell": {"a": 5.519, "c": 7.965}, "sites": [["Sr", "4b", 0, 0.5, 0.25], ["Ru", "4c", 0, 0, 0], ["O", "4a", 0, 0, 0.25], ["O", "8h", 0.2059, 0.7059, 0]], "relaxed_in": "r²SCAN", "starting_structure": "a calculated one from the Materials Project", "slab": {"atoms": 30, "thickness_A": 11.9, "surface_cell": {"a": 5.52, "b": 5.52, "gamma": 90.0}}}, "ground_state": {"method": "r²SCAN", "program": "dft", "energy_above_hull_meV_per_atom": 6, "magnetic_order": "ferromagnetic"}, "notes_on_the_results": {"notes": ["The remaining notes are on the crystal's structure and ground state.", "The crystal lies 6 meV per atom above another structure of this formula, one from the Materials Project in space group Pnma.", "The Ru ions lie on a symmetry axis and, by a rough count from the net moment, may have their d level partly filled, and no run started from a Jahn–Teller distortion that alternates from ion to ion. So r²SCAN could have missed a gap that needs such a distortion, or an order of the orbitals or charges.", "The ground state leaves out spin–orbit coupling, which is strong on Ru, and can change or remove the moments, and with them the order and any gap."]}, "run_times": {"this_property": ["The learned potential PET-OMat, first guess at the structure, which DFT may not use (10 atoms): 9 s on 4 vCPUs (AMD EPYC).", "The learned potential PET-OMat, screening and relaxations of candidate slabs, 3 runs (at most 96 atoms): from 69 s (1 face) to 3.3 min (12 faces) on 16 vCPUs (AMD EPYC), summing to 6.0 min.", "r²SCAN relaxation in a fixed cell, 5 runs (spin-polarised, cell with vacuum): from 41 s (30 atoms, 49 k-points, 6 steps) to 3.2 min (60 atoms, 28 k-points, 8 steps) on 16 vCPUs, summing to 10 min.", "r²SCAN single point, 10 runs (spin-polarised): from 31 s (10 atoms, 1,700 k-points) to 4.8 min (60 atoms, 60 k-points, cell with vacuum) on 16 vCPUs (AMD EPYC), summing to 19 min.", "Together these used 9.4 vCPU-hours.", "These runs were for 5 cuts of its faces together."]}}